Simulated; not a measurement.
{"formula": "Li3Ni4Ge4", "space_group": "I-43m", "property": "Bader charges", "method": {"name": "r²SCAN, with Bader's analysis of the density", "program": "our DFT code", "known_error": "In our tests on over 100 crystals, our DFT code's and VASP's mean charges of an element differed by 0.01 e in the median, and by about 0.3 e at most, in perchlorates, where our DFT code's match a calculation with all the electrons."}, "notes": ["A Bader charge is not an oxidation state: in a salt it's usually smaller, and in an alloy it also counts how the atoms share the space.", "Our own script averages the atoms' charges, and gives any maximum of the density on a bond between two like atoms of a non-metal or metalloid to those atoms.", "Electrons between the atoms, as in an electride, count as an atom's unless the density has a maximum there."], "structure": {"cell": {"a": 7.032}, "sites": [["Li", "6b", 0, 0.5, 0.5], ["Ni", "8c", 0.1275, 0.1275, 0.1275], ["Ge", "8c", 0.3081, 0.3081, 0.3081]], "relaxed_in": "r²SCAN", "starting_structure": "a calculated one from the Alexandria database"}, "values": {"mean_charges_e": {"Li": 0.89, "Ni": -0.43, "Ge": -0.23}, "mean_basin_volumes_Å3": {"Li": 4.1, "Ni": 16.0, "Ge": 24.4}}, "ground_state": {"method": "r²SCAN", "program": "our DFT code", "energy_above_hull_meV_per_atom": 33, "magnetic_order": "none"}, "run_times": {"this_property": ["Our DFT code, r²SCAN single point with Bader charges (11 atoms, 8×8×8 k-mesh): 74 s on 4 vCPUs (Intel Xeon)."]}}